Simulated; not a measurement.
{"formula": "CsCe2AgS5", "space_group": "I4/mcm", "property": "spin–orbit splittings at the band edges", "method": {"name": "r²SCAN with spin–orbit coupling", "program": "dft", "known_error": "In our tests on 11 semiconductors with no atom heavier than tellurium, r²SCAN's split-off energies were typically 5% under the measured ones (in Carrier and Wei, arXiv:cond-mat/0403409), while its gaps are usually too narrow, and its spin splittings have had only one test against measurement (Sakano et al., arXiv:1205.3005)."}, "notes": ["The bands, and so the gap, were made self-consistent with spin–orbit coupling, with no atom moved.", "The crystal has an inversion, which with time reversal keeps every level twofold, so no band's spins are split.", "Coordinates of k are in the reciprocal axes of the conventional cell.", "The remaining notes are on the crystal's structure and ground state.", "r²SCAN leaves the 4f electron of trivalent Ce at the Fermi level, which can make an insulator a metal. A partly filled 4f shell has several states in r²SCAN, and a calculation can end in one that is up to 0.1 eV per atom above the lowest.", "r²SCAN+rVV10 puts Cu's and Ag's filled d levels too high, so such a compound's gap is typically 0.6 to 1.1 eV too narrow, and can close."], "caution": "The crystal's structure or ground state is in some doubt; see the notes after the results.", "values": {"r²SCAN_gap_without_the_coupling_eV": 0.42, "r²SCAN_gap_with_the_coupling_eV": 0.33, "valence_top_at": "near k = (0.5, 0.5, 0.02)", "conduction_bottom_at": "near k = (0.01, 0, 0.93)", "valence_spin_splitting_meV": 0, "valence_spin_splitting_coefficient_α_eV_Å": 0, "conduction_spin_splitting_meV": 0, "conduction_spin_splitting_coefficient_α_eV_Å": 0}, "structure": {"cell": {"a": 7.765, "c": 14.637}, "sites": [["Cs", "4a", 0, 0, 0.25], ["Ag", "4b", 0, 0.5, 0.25], ["Ce", "8h", 0.1657, 0.6657, 0], ["S", "4c", 0, 0, 0], ["S", "16l", 0.1438, 0.6438, 0.3839]], "relaxed_in": "r²SCAN+rVV10", "starting_structure": "a calculated one from the Alexandria database"}, "ground_state": {"method": "r²SCAN+rVV10", "program": "dft", "energy_above_hull_meV_per_atom": 66, "magnetic_order": "none"}, "notes_on_the_results": {"notes": ["Without the coupling, the conduction edge at the zone-boundary point k = (0, 0, 1) has three levels within 97 meV. With it, the second pair of levels there lies 91 meV higher than the first, and the third 131 meV higher. The closest fit to one threefold level has a split-off energy of 79 meV. That doesn't count as a value, since they may be unrelated f levels of Ce.", "Without the coupling, the valence edge isn't a threefold level that lies clear of the other bands, so it gets no split-off energy.", "The remaining notes are on the crystal's structure and ground state.", "Its Ce comes out tetravalent, with no moment, which is doubtful in a compound without N, O, F or Cl: in our tests Ce was trivalent in all 30 such compounds that had a gap and a measured structure, though most of their formulas ask for that. So the real crystal, if it exists, may have moments on Ce, and then a narrower gap or none, whatever the method's usual error."]}, "run_times": {"this_property": ["r²SCAN single point, 2 runs (18 atoms): 17 s (3×3×3 k-mesh) and 31 s (5×5×5 k-mesh) on 4 vCPUs (Intel Xeon).", "r²SCAN single point with band energies, 2 runs (18 atoms, 75 k-points): 17 s (bands at 23 k-points) and 24 s (bands at 50 k-points) on 16 vCPUs (Intel Xeon).", "r²SCAN single point with band energies (18 atoms, 75 k-points, bands at 10 k-points): 35 s on 4 vCPUs (Intel Xeon).", "r²SCAN+SOC single point with band energies (18 atoms, 32 k-points, with a search for the band edges over many further k-points): 48 s on 16 vCPUs (Intel Xeon).", "Together these used 29 vCPU-minutes."]}}